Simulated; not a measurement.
{"formula": "Pu2Pt2In", "space_group": "P4/mbm", "property": "orbital make-up of the electronic states", "method": {"name": "r²SCAN, with Löwdin's projections of the states", "program": "our DFT code", "known_error": "In our tests on 61 crystals, our DFT code and VASP agreed within 0.05 eV on a centre and 1 point on a share nine times in ten, but another choice of orbitals often changes a share by 10 to 60% of itself, and typically moves a centre by 0.1 eV, or by 0.3 for an early metal's d and 0.7 for a metal's p."}, "notes": ["Our DFT code projects the states on free atoms' orbitals, made orthogonal by Löwdin's method, and our own script averages over energy, so counts and shares are approximate.", "A shell's centre is the mean energy of the middle 80% of its filled states, over all its element's atoms, and its marks are the means around their 10% and 90% points. Its count includes its share of the bonds, so a formally empty shell has one too.", "Energies are from the Fermi level, and states are counted down to −12 eV, or −17 for Pu 6d, In 5s and In 5p. A shell may have gaps between its marks, so its centre is a mean and needn't be a level. Weight in a distant band can pull a mark far out, and the centre too.", "In reality the 5f states of Pu are much changed by spin–orbit coupling and by correlation, which are left out, so their figures are only a rough guide.", "Densities of states are of both spins, and are converged to about 5%, except beside narrow peaks and in dips. Those at the Fermi level are averaged over about 0.1 eV, so beside a steep edge they take in its tail.", "The rest of the states lies in shells that aren't named, such as most elements' outer s, or in no orbital, as between the atoms. Most metals' empty p shells aren't projected on, so their neighbours' counts and shares take in part of that weight.", "The d shell of Pu is wide enough to take in part of the neighbours' states, so its weight in the filled states and at the Fermi level can be too high.", "These states are calculated without spin–orbit coupling, which would split In 5p and Pt 5d.", "The remaining notes are on the crystal's structure and ground state.", "A partly filled 5f shell has several states in r²SCAN, and a calculation can end in one that is up to 0.1 eV per atom above the lowest, with another gap and another ranking of the magnetic orders. In our tests, r²SCAN's volumes for metals with moments on plutonium ran from 6% too small to 10% too large.", "The ground state's moments on plutonium are the spins alone, without the orbital moments that spin–orbit coupling brings. The real moments on plutonium, and their order, may be quite different, and in many such metals they vanish.", "DFT can miss strong correlation in the 5f bands of plutonium, so the real states at the Fermi level may be quite different.", "r²SCAN can give a metal moments that are too large, or that the real one lacks, and can choose the wrong order."], "caution": "The crystal's structure or ground state is in some doubt; see the notes after the results.", "values": {"filled_shells": {"Pu 6d": {"electrons_per_atom": 2.3, "centre_eV": -3.2, "lower_mark_eV": -5.9, "upper_mark_eV": -0.5}, "Pu 5f": {"electrons_per_atom": 5.3, "centre_eV": -1.05, "lower_mark_eV": -2.4, "upper_mark_eV": -0.3}, "Pt 5d": {"electrons_per_atom": 8.9, "centre_eV": -3.6, "lower_mark_eV": -4.7, "upper_mark_eV": -2.2}, "In 5s": {"electrons_per_atom": 1.0, "centre_eV": -5.63, "lower_mark_eV": -7.3, "upper_mark_eV": -1.7}, "In 5p": {"electrons_per_atom": 1.8, "centre_eV": -2.55, "lower_mark_eV": -5.1, "upper_mark_eV": -0.4}}, "states_at_the_fermi_level_per_eV_per_atom": 1.02, "mean_states_per_eV_per_atom_in_ranges_from_the_fermi_level": {"−1.5 to 0 eV": 1.63, "−0.3 to 0 eV": 1.25, "0 to 0.3 eV": 1.22, "0 to 1.5 eV": 1.0}, "shares_at_the_fermi_level_percent": {"Pu 5f": 63, "Pu 6d": 18, "In 5p": 6, "Pt 5d": 6, "In 5s": 1, "the rest": 6}, "states_at_the_fermi_level_per_eV_per_atom_of_its_element": {"Pu 6d": 0.45, "Pu 5f": 1.61, "Pt 5d": 0.15, "In 5s": 0.039, "In 5p": 0.33}}, "structure": {"cell": {"a": 7.718, "c": 3.827}, "sites": [["Pu", "4g", 0.1737, 0.6737, 0], ["Pt", "4h", 0.3697, 0.8697, 0.5], ["In", "2b", 0, 0, 0.5]], "relaxed_in": "r²SCAN", "starting_structure": "a calculated one from the Materials Project"}, "ground_state": {"method": "r²SCAN", "program": "our DFT code", "energy_above_hull_meV_per_atom": 1, "magnetic_order": "antiferromagnetic"}, "notes_on_the_results": {"notes": ["Within 1.5 eV of the Fermi level the density of states, per eV and atom and averaged over about 0.1 eV, is highest (2.61) at −1.40 eV. It stays above half of that from −1.53 to −1.02 eV, which reaches beyond those 1.5 eV. Within 1.5 eV of the Fermi level it is lowest (0.53) at +1.25 eV.", "The remaining notes are on the crystal's structure and ground state.", "In its magnetic order, a distortion strains the crystal by up to 0.5% and shifts atoms by up to 0.02 Å, which is averaged out in the structure that is given.", "Spin–orbit coupling takes the ground state's density of states at the Fermi level from 1.02 to 1.67 per eV per atom. So large a change may come from a sharp peak, and is then unreliable."]}, "run_times": {"this_property": ["Our DFT code, r²SCAN single point with density of states (20 atoms, 5×5×5 k-mesh, 9×9×9 k-mesh for the density of states, spin-polarised): 3.2 min on 16 vCPUs (AMD EPYC)."]}}